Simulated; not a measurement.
{"title": "Infrared bands before and after a step. First ligand exchange, on amorphous InGaZnO₄ with 6.9 OH per nm²: TiCl₄ binds at O–H and loses Cl as HCl", "sort": "first ligand exchange", "process": "Steps of this sort occur in a precursor's half-cycle of atomic layer deposition. These molecules and this surface are one of many combinations that were calculated for comparison, and need not be a working process.", "equation": "O–H* + TiCl₄ → O–TiCl₃* + HCl", "notation": "A star marks what is bound to the surface.", "surface": "amorphous InGaZnO₄ with 6.9 OH per nm²", "molecules": ["TiCl₄, titanium tetrachloride", "HCl, hydrogen chloride"], "series": [{"series": "on several surfaces: TiCl₄ binds at X–H and loses Cl as HCl", "what_changes": "the surface", "here": "amorphous InGaZnO₄ with 6.9 OH per nm²"}, {"series": "on amorphous InGaZnO₄ with 6.9 OH per nm²: MCl₄ binds at O–H and loses Cl as HCl", "what_changes": "the central atom M", "here": "Ti"}, {"series": "on amorphous InGaZnO₄ with 6.9 OH per nm²: TiL₄ binds at O–H and loses L as HL", "what_changes": "the ligand L", "here": "Cl"}], "method": {"structures": "The slab was cut from a glass that the learned potential PET-MAD-S 1.6 quenched from the melt, and that r²SCAN+rVV10 relaxed to zero stress. Its lower part is held, and carries three split water molecules. That potential placed the water, and annealed the slab, and r²SCAN+rVV10 then chose among several forms. This is one patch of 1.2 nm² of one glass, whose sites differ from each other and from other patches'. A learned potential (or in a few steps a rule) proposed the step's product, and r²SCAN+rVV10 in our DFT code relaxed it and the surface before the step. Lower forms may exist. The periodic cell is 10.83 by 10.76 Å at 88°, with about 10 Å of vacuum along z. For this record each method relaxed all but the 49 held atoms again, in that same cell, by our quasi-Newton optimiser on VASP's forces, to 0.015 eV/Å unless a doubt says otherwise.", "dft": "Plane-wave PAW DFT in VASP 6.6.1, with a cutoff of 520 eV, the Γ point alone, Gaussian smearing of 0.01 eV, a dipole correction, and no spin unless a note says so. A value is r²SCAN+rVV10's unless it names another method.", "vibrations": "Each method's force constants are from central differences of its forces, at ±0.03 Å, or ±0.015 Å for an H on C, N, O, F or another H. Only the atoms whose positions are listed move: the added and the reacting groups, some other groups whose bond to H the step stretches, shortens or turns, and some of the atoms that hold them. The others are held in place, and atoms that a translation of the slab relates share their constants.", "bands": "A band gathers nearby modes with one assignment, and gives their summed intensity and their mean wavenumber, weighted by the intensities of r²SCAN+rVV10's modes. Another method's modes, and those with every moving H replaced by D, are matched by overlap, and left out where that is poor. Modes under 300 cm⁻¹ aren't given, nor the slab's own, nor most that are dark because like groups move out of phase. A band's coupling is the kinetic energy that the held neighbours would have as free masses, as a share of its own. It's stated from 4%, where the band is less sure, and the band is left out from 8%, or from 30% for a ligand's own motion. Some that are given still lie among the slab's own phonons, and would mix with them.", "assignments": "Our code makes the assignments, by each bond's share of the potential energy and the bends' kinetic energies. Shares are rough for bends, and for bonds in a ring or a bridge, so a name with a share under half is unsure too. “On” lists a group's bonded neighbours, and a dash says nothing of a bond's order. Symmetric and antisymmetric compare a bridge's bonds to like atoms, and otherwise the like bonds of the atom that is named first. A group is called hydrogen-bonded if its H points towards a C, N, O or F within 2.2 Å, and weakly so within 2.6 Å. Those limits are 2.3 and 2.9 Å for a heavier chalcogen or halogen, and 1.8 and 2.05 Å for a hydride. A force constant is the Cartesian one between the bond's two atoms, along the bond, and not a valence one.", "intensities": "An intensity is the usual double-harmonic one, per mole of cells, for only the named directions of the field. The normal one is from the slope of the whole cell's dipole, so it includes the slab's screening, and is that for a field in the vacuum. That slope is found from the forces in fields of ±0.1 V/Å in PBEsol, and otherwise from the displacements. The in-plane one sums both directions, from PBEsol's Born charges by perturbation theory, with no dipole correction. These are rough on so few k-points, and what their sum misses zero by is taken off the slab's own heavy atoms. ", "anharmonicity": "“With anharmonicity” is an estimate for stretches of H, which takes each bond as a Morse oscillator whose exponent is from DFT's forces at ±0.06 Å, with one exponent for all of a carbon's H. It's rough for hydrogen-bonded groups."}, "known_errors": ["Against 27 measured bands of groups on oxides and nitrides, mostly as powders or films, r²SCAN+rVV10's wavenumbers (with anharmonicity for stretches of H, and otherwise harmonic) are a median 1.5% off, or 27 cm⁻¹, with 11 too high. 25 are within 6%, and the worst is 9% off. Of 24 differences of 20 cm⁻¹ or more between like bands, 19 have the right sign, and their median error is 60%. 2 more measured bands couldn't be matched with a calculated one. 1 hadn't finished, and couldn't turn the verdict. That missed our marks, which were a median of 2.5%, nine in ten within 6%, four signs in five, and differences to 50%.", "Intensities weren't checked on surfaces. In 21 measured bands of 8 small gases, r²SCAN+rVV10's are a median 18% off, and lie between 0.7 and 1.6 times the measured ones, which are themselves unsure by 10 to 20%.", "The former's intensities of over 10 km/mol changed by a median of under 1% (at most 87%).", "The former's intensities of over 10 km/mol changed by a median 3% (at most 25%).", "Wavenumbers are unscaled, and are for this one structure at rest, with its periodic images moving in phase. Overtones, Fermi resonances, line widths, temperature, other conformers and sites, and coupling to groups that are held are all left out."], "before_the_step": {"moving_atoms": "Ga₂H₄O₄", "modes_given": "11 of 30", "bands": [{"assignment": "O–H stretch of OH on Ga", "at": "O97", "modes": 1, "harmonic_per_cm": {"r²SCAN+rVV10": 3814, "rev-vdW-DF2": 3670, "PBEsol": 3717}, "with_anharmonicity_per_cm": 3628, "harmonic_with_D_per_cm": 2776, "bond_Å": {"r²SCAN+rVV10": 0.961, "rev-vdW-DF2": 0.973, "PBEsol": 0.971}, "force_constant_eV_per_Å2": 50.2}, {"assignment": "O–H stretch of OH on Ga and In", "at": "O76", "modes": 1, "harmonic_per_cm": {"r²SCAN+rVV10": 3772, "rev-vdW-DF2": 3644, "PBEsol": 3670}, "with_anharmonicity_per_cm": 3586, "harmonic_with_D_per_cm": 2746, "bond_Å": {"r²SCAN+rVV10": 0.965, "rev-vdW-DF2": 0.975, "PBEsol": 0.975}, "force_constant_eV_per_Å2": 48.9}, {"assignment": "O–H stretch of OH on two Zn", "at": "O61", "modes": 1, "harmonic_per_cm": {"r²SCAN+rVV10": 3762, "rev-vdW-DF2": 3506, "PBEsol": 3642}, "with_anharmonicity_per_cm": 3573, "harmonic_with_D_per_cm": 2739, "bond_Å": {"r²SCAN+rVV10": 0.965, "rev-vdW-DF2": 0.982, "PBEsol": 0.976}, "force_constant_eV_per_Å2": 48.8}, {"assignment": "O–H stretch of weakly hydrogen-bonded OH on Ga", "at": "O66", "modes": 1, "harmonic_per_cm": {"r²SCAN+rVV10": 3688, "rev-vdW-DF2": 3661, "PBEsol": 3478}, "with_anharmonicity_per_cm": 3491, "harmonic_with_D_per_cm": 2685, "normal_intensity_km_per_mol": {"r²SCAN+rVV10": 0.9, "rev-vdW-DF2": 6.0, "PBEsol": 0.0}, "bond_Å": {"r²SCAN+rVV10": 0.969, "rev-vdW-DF2": 0.974, "PBEsol": 0.985}, "force_constant_eV_per_Å2": 47.1, "hydrogen_bond": "2.21 Å from H to O"}, {"assignment": "bend of OH on Ga", "at": "O66", "modes": 1, "harmonic_per_cm": {"r²SCAN+rVV10": 987, "rev-vdW-DF2": 872, "PBEsol": 1018}, "harmonic_with_D_per_cm": 732}, {"assignment": "bend of OH on Ga and In", "at": "O76", "modes": 1, "harmonic_per_cm": {"r²SCAN+rVV10": 947, "rev-vdW-DF2": 918, "PBEsol": 922}, "harmonic_with_D_per_cm": 714}, {"assignment": "bend of OH on Ga", "at": "O97", "modes": 1, "harmonic_per_cm": {"r²SCAN+rVV10": 826, "rev-vdW-DF2": 825, "PBEsol": 814}}, {"assignment": "bend of OH on two Zn", "at": "O61", "modes": 1, "harmonic_per_cm": {"r²SCAN+rVV10": 769, "rev-vdW-DF2": 887, "PBEsol": 767}, "harmonic_with_D_per_cm": 578}, {"assignment": "Ga–O stretch of OH on Ga", "at": "O66", "modes": 1, "harmonic_per_cm": {"r²SCAN+rVV10": 683, "rev-vdW-DF2": 641, "PBEsol": 669}, "harmonic_with_D_per_cm": 668, "bond_Å": {"r²SCAN+rVV10": 1.789, "rev-vdW-DF2": 1.807, "PBEsol": 1.785}, "force_constant_eV_per_Å2": 19.8}, {"assignment": "Ga–O stretch of OH on Ga", "at": "O97", "modes": 1, "harmonic_per_cm": {"r²SCAN+rVV10": 623, "rev-vdW-DF2": 585, "PBEsol": 605}, "bond_Å": {"r²SCAN+rVV10": 1.824, "rev-vdW-DF2": 1.84, "PBEsol": 1.829}, "force_constant_eV_per_Å2": 16.5}, {"assignment": "torsion of OH on Ga", "at": "O66", "modes": 1, "harmonic_per_cm": {"r²SCAN+rVV10": 522, "PBEsol": 577}, "harmonic_with_D_per_cm": 381}], "strongest_left_out_for_their_coupling": ["Ga–O stretch of OH on Ga and In", "bend of OH on Ga and In", "In–O stretch of OH on Ga and In", "antisymmetric Zn–O stretch of OH on two Zn", "bend of OH on two Zn", "symmetric Zn–O stretch of OH on two Zn"], "agreement": "rev-vdW-DF2's wavenumbers lie a mean 2.6% below r²SCAN+rVV10's, and it agrees on the order of 10 of 14 pairs of bands 20 to 200 cm⁻¹ apart. PBEsol's wavenumbers lie a mean 0.9% below r²SCAN+rVV10's, and it agrees on the order of 16 of 16 pairs of bands 20 to 200 cm⁻¹ apart.", "positions_Å": "O61 2.92 8.69 14.49; O66 7.03 6.14 16.31; O76 3.92 13.94 15.05; Ga81 8.45 6.41 15.26; Ga83 7.03 9.19 14.31; O97 6.07 9.06 15.86; H98 5.99 9.90 16.33; H99 3.40 8.76 15.33; H102 6.57 6.99 16.42; H105 4.01 14.70 15.63"}, "after_the_step": {"moving_atoms": "Ga₂TiH₃O₄Cl₃", "modes_given": "14 of 39", "bands": [{"assignment": "O–H stretch of weakly hydrogen-bonded OH on two Zn", "at": "O61", "modes": 1, "harmonic_per_cm": {"r²SCAN+rVV10": 3782, "rev-vdW-DF2": 3634, "PBEsol": 3621}, "with_anharmonicity_per_cm": 3592, "harmonic_with_D_per_cm": 2753, "bond_Å": {"r²SCAN+rVV10": 0.963, "rev-vdW-DF2": 0.974, "PBEsol": 0.976}, "force_constant_eV_per_Å2": 49.1, "hydrogen_bond": "2.53 Å from H to Cl"}, {"assignment": "O–H stretch of OH on Ga and Ti", "at": "O66", "modes": 1, "harmonic_per_cm": {"r²SCAN+rVV10": 3686, "rev-vdW-DF2": 3565, "PBEsol": 3591}, "with_anharmonicity_per_cm": 3493, "harmonic_with_D_per_cm": 2683, "bond_Å": {"r²SCAN+rVV10": 0.969, "rev-vdW-DF2": 0.98, "PBEsol": 0.979}, "force_constant_eV_per_Å2": 46.5}, {"assignment": "O–H stretch of hydrogen-bonded OH on Ga and In", "at": "O76", "modes": 1, "harmonic_per_cm": {"r²SCAN+rVV10": 3585, "rev-vdW-DF2": 3444, "PBEsol": 3430}, "with_anharmonicity_per_cm": 3371, "harmonic_with_D_per_cm": 2610, "bond_Å": {"r²SCAN+rVV10": 0.973, "rev-vdW-DF2": 0.985, "PBEsol": 0.987}, "force_constant_eV_per_Å2": 44.2, "hydrogen_bond": "2.28 Å from H to Cl"}, {"assignment": "bend of OH on Ga and In", "at": "O76", "modes": 1, "harmonic_per_cm": {"r²SCAN+rVV10": 1035, "rev-vdW-DF2": 1003, "PBEsol": 1004}, "harmonic_with_D_per_cm": 769, "normal_intensity_km_per_mol": {"r²SCAN+rVV10": 0.3, "rev-vdW-DF2": 0.1, "PBEsol": 0.1}}, {"assignment": "bend of OH on Ga and Ti", "at": "O66", "modes": 1, "harmonic_per_cm": {"r²SCAN+rVV10": 890, "rev-vdW-DF2": 868, "PBEsol": 858}, "harmonic_with_D_per_cm": 691}, {"assignment": "Ti–O stretch of O on Ga and Ti", "at": "O97", "modes": 1, "harmonic_per_cm": {"r²SCAN+rVV10": 867, "rev-vdW-DF2": 837, "PBEsol": 852}, "harmonic_with_D_per_cm": 867, "bond_Å": {"r²SCAN+rVV10": 1.719, "rev-vdW-DF2": 1.73, "PBEsol": 1.721}, "force_constant_eV_per_Å2": 28.7}, {"assignment": "bend of OH on two Zn", "at": "O61", "modes": 1, "harmonic_per_cm": {"r²SCAN+rVV10": 799, "rev-vdW-DF2": 787, "PBEsol": 785}, "harmonic_with_D_per_cm": 603, "normal_intensity_km_per_mol": {"r²SCAN+rVV10": 0.2, "rev-vdW-DF2": 0.7, "PBEsol": 0.2}}, {"assignment": "bend of OH on Ga and Ti", "at": "O66", "modes": 1, "harmonic_per_cm": {"r²SCAN+rVV10": 604, "rev-vdW-DF2": 562, "PBEsol": 560}}, {"assignment": "bend of OH on Ga and In", "at": "O76", "modes": 1, "harmonic_per_cm": {"r²SCAN+rVV10": 588, "rev-vdW-DF2": 583, "PBEsol": 598}, "harmonic_with_D_per_cm": 432, "normal_intensity_km_per_mol": {"r²SCAN+rVV10": 1.8, "rev-vdW-DF2": 3.4, "PBEsol": 3.8}}, {"assignment": "Ti–O stretch of OH on Ga and Ti", "at": "O66", "share_percent": 34, "mixed_with": "Ga–O stretch of O on Ga and Ti (30%)", "modes": 1, "harmonic_per_cm": {"r²SCAN+rVV10": 506, "rev-vdW-DF2": 478, "PBEsol": 488}, "bond_Å": {"r²SCAN+rVV10": 2.027, "rev-vdW-DF2": 2.044, "PBEsol": 2.026}, "force_constant_eV_per_Å2": 6.7}, {"assignment": "Ga–O stretch of OH on Ga and Ti", "at": "O66", "share_percent": 70, "modes": 1, "harmonic_per_cm": {"r²SCAN+rVV10": 495, "rev-vdW-DF2": 467, "PBEsol": 473}, "bond_Å": {"r²SCAN+rVV10": 1.945, "rev-vdW-DF2": 1.961, "PBEsol": 1.945}, "force_constant_eV_per_Å2": 7.4}, {"assignment": "Ga–O stretch of O on Ga and Ti", "at": "O97", "share_percent": 51, "mixed_with": "Ti–O stretch of OH on Ga and Ti (17%); Ti–Cl stretch of Cl on Ti (15%)", "modes": 1, "harmonic_per_cm": {"r²SCAN+rVV10": 471, "rev-vdW-DF2": 447, "PBEsol": 457}, "harmonic_with_D_per_cm": 457, "bond_Å": {"r²SCAN+rVV10": 1.882, "rev-vdW-DF2": 1.895, "PBEsol": 1.878}, "force_constant_eV_per_Å2": 8.7}, {"assignment": "Ti–Cl stretch of Cl on Ti", "at": "Cl107", "share_percent": 56, "mixed_with": "Ti–O stretch of OH on Ga and Ti (23%)", "modes": 1, "harmonic_per_cm": {"r²SCAN+rVV10": 419, "rev-vdW-DF2": 404, "PBEsol": 411}, "harmonic_with_D_per_cm": 410, "bond_Å": {"r²SCAN+rVV10": 2.231, "rev-vdW-DF2": 2.235, "PBEsol": 2.221}, "force_constant_eV_per_Å2": 11.9}, {"assignment": "Ti–Cl stretch of Cl on Ti", "at": "Cl109", "share_percent": 42, "mixed_with": "Ti–Cl stretch of Cl on Ga and Ti (18%); Zn–O stretch of OH on two Zn (15%)", "coupling_percent": 19, "modes": 1, "harmonic_per_cm": {"r²SCAN+rVV10": 381, "rev-vdW-DF2": 372, "PBEsol": 375}, "harmonic_with_D_per_cm": 364, "bond_Å": {"r²SCAN+rVV10": 2.305, "rev-vdW-DF2": 2.306, "PBEsol": 2.298}, "force_constant_eV_per_Å2": 7.8}], "strongest_left_out_for_their_coupling": ["bend of OH on two Zn", "antisymmetric Zn–O stretch of OH on two Zn", "Ga–O stretch of OH on Ga and In", "Zn–O stretch of OH on two Zn", "In–O stretch of OH on Ga and In"], "agreement": "rev-vdW-DF2's wavenumbers lie a mean 3.7% below r²SCAN+rVV10's, and it agrees on the order of 26 of 26 pairs of bands 20 to 200 cm⁻¹ apart. PBEsol's wavenumbers lie a mean 2.9% below r²SCAN+rVV10's, and it agrees on the order of 26 of 26 pairs of bands 20 to 200 cm⁻¹ apart."}, "difference_spectrum": {"about": "r²SCAN+rVV10's harmonic spectrum of the moving groups alone, after the step less before, for a field along the normal, with Gaussian lines 20 cm⁻¹ wide at half height. A band that only shifts makes a loss beside a gain, though one of the two can be too low or too weak to be listed. Gases aren't included. Nor are any groups that were held, whose intensities can change by as much or more, as an adsorbate screens or turns them.", "peaks": [{"per_cm": 3814, "mostly": "O–H stretch of OH on Ga"}, {"per_cm": 3785, "mostly": "O–H stretch of weakly hydrogen-bonded OH on two Zn"}, {"per_cm": 3764, "mostly": "O–H stretch of OH on two Zn"}, {"per_cm": 3686, "mostly": "O–H stretch of OH on Ga and Ti"}, {"per_cm": 3585, "mostly": "O–H stretch of hydrogen-bonded OH on Ga and In"}], "held_groups": "By PBEsol's forces in fields of ±0.1 V/Å, and with each bond as a local mode, the held bonds' stretches' summed normal intensity goes from 59 to 57 km/mol for 4 O–H."}, "run_times": ["r²SCAN+rVV10 relaxation in VASP, after a rough warm-up in PBEsol, 2 runs (105 to 108 atoms): 2,445 to 5,800 s each on 32 vCPUs (AMD EPYC).", "r²SCAN+rVV10 force constants and dipole derivatives by finite differences in VASP, after a rough warm-up in PBEsol, 10 runs (105 to 108 atoms): 2,916 to 12,533 s each on 32 vCPUs (AMD EPYC).", "rev-vdW-DF2 relaxation in VASP, after a rough warm-up in PBEsol, 2 runs (105 to 108 atoms): 3,421 to 6,753 s each on 16 vCPUs (AMD EPYC).", "rev-vdW-DF2 force constants and dipole derivatives by finite differences in VASP, after a rough warm-up in PBEsol, 9 runs (105 to 108 atoms): 2,237 to 15,503 s each on 16 vCPUs (AMD EPYC, Intel Xeon).", "PBEsol relaxation in VASP, after a rough warm-up in PBEsol, 2 runs (105 to 108 atoms): 1,062 to 1,851 s each on 16 vCPUs (AMD EPYC, Intel Xeon).", "PBEsol force constants and dipole derivatives by finite differences in VASP, after a rough warm-up in PBEsol, 9 runs (105 to 108 atoms): 888 to 7,777 s each on 16 vCPUs (AMD EPYC, Intel Xeon).", "PBEsol Born charges by perturbation theory in VASP, after a rough warm-up in PBEsol, 2 runs (105 to 108 atoms): 11,589 to 17,791 s each on 16 vCPUs (AMD EPYC).", "PBEsol forces in two fields along the normal in VASP, after a rough warm-up in PBEsol, 2 runs (105 to 108 atoms): 698 to 930 s each on 16 vCPUs (AMD EPYC)."]}